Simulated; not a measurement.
{"formula": "K2Cr2GeSe6", "space_group": "C2/m", "property": "altermagnetism and spin splitting", "method": {"name": "r²SCAN+rVV10", "program": "dft", "known_error": "Its classing of a given order agreed with a second analysis for all 137 antiferromagnets in our tests, so it is as sure as the calculated order and structure."}, "notes": ["The remaining notes are on the crystal's structure and ground state.", "Without a U, the gap in r²SCAN+rVV10 of a compound with moments on an open d shell can be several times too narrow.", "r²SCAN+rVV10 can choose the wrong magnetic order, or give one to a crystal that really has none."], "values": {"is_altermagnet": false, "largest_spin_moment_within_a_sphere_μB": 2.86}, "structure": {"cell": {"a": 6.422, "b": 11.116, "c": 7.963, "beta": 105.42}, "sites": [["K", "4g", 0, 0.1674, 0], ["Cr", "4h", 0, 0.3326, 0.5], ["Ge", "2c", 0, 0, 0.5], ["Se", "4i", 0.2744, 0, 0.3182], ["Se", "8j", 0.2291, 0.1671, 0.6806]], "relaxed_in": "r²SCAN+rVV10", "starting_structure": "a calculated one from the Alexandria database"}, "ground_state": {"method": "r²SCAN+rVV10", "program": "dft", "energy_above_hull_meV_per_atom": 39, "magnetic_order": "antiferromagnetic"}, "notes_on_the_results": {"notes": ["In the calculated order, spins are parallel out to 3.70 Å, and opposed in all of the Cr–Cr pairs at 3.72 Å. The real crystal's pattern can be another.", "It isn't an altermagnet, since a translation takes one spin's atoms to the other's, which makes the two spins' bands the same at every k-point. None of the orders that were searched is one."]}}